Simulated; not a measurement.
{"material": "amorphous SiO₂/largely crystalline HfO₂ with an oxide layer of 75% Nd and 25% Dy", "family": "dipole layers between amorphous silica and largely crystalline hafnia", "design": {"dopant": "Dy", "codopant": "Nd", "share": 75}, "added_cations_1e14_per_cm2": {"Dy": 1.81, "Nd": 5.44}, "method": "Learned potentials made this structure. NEP89 quenched the two films, and PET-MAD relaxed them, and then, with every mass set to 25 u, melted the middle of the stack at 5000 K, held it at 3200 K for 4.5 ps, cooled it to 1400 K in 9 ps and then to 100 K, and relaxed it. r²SCAN in our DFT code at 500 eV (PAW, Γ point, dipole correction) then relaxed it for up to 12 steps, towards 0.12 eV/Å. Atoms tagged 0 stayed where the potentials put them, and those tagged 2 moved as one body. The undoped stacks' and crystalline oxides' values were calculated beforehand in our DFT code, with the same PAW files. A threshold shift is the vacuum step of a blank, which is the same stack with a layer of HfO₂, less this stack's. The learned potential is poor for open 4f shells, so it melted Y in place of Dy, and only the DFT relaxation tells the two apart. There Dy is trivalent, with its 4f electrons held in the core, so their levels are left out of the gap. The learned potential is poor for open 4f shells, so it melted La in place of Nd, and only the DFT relaxation tells the two apart. There Nd is trivalent, with its 4f electrons held in the core, so their levels are left out of the gap.", "check_against_measurements": "This method missed its check: for six elements, differences between mean shifts were 0.32 V off, where 0.25 was allowed and predicting no change gives 0.44. That supports a large change's direction, and not its size. The other quantities are unchecked. Measured with Dy alone, in other stacks: about −0.25 V from a 1 nm cap, of which an unknown share reached the interface (Van Elshocht et al., Journal of Vacuum Science and Technology B 27, 209, 2009). No measured shift was compared for Nd.", "limits": "There is no silicon channel, gate metal or fixed charge, and the layer was put at the interface by hand. The potentials have no explicit long-range electrostatics. PET-MAD's energies favour large dipoles more than r²SCAN's do, so it probably exaggerates differences between layers. The slab's free faces can set its gap. The melt's height is fixed by an assumed volume for each oxide, which the added thickness mostly repeats.", "note": "This is one small glass. Its step scatters from glass to glass by 0.6 to 1.2 V, depending on the layer, so only the mean of many is a prediction. A state's shares are as our DFT code divides it among the atoms, and another division would give other shares.", "caution": "Some of these results are doubtful; see the notes after them.", "zero_of_the_shifts": "The blank only adds HfO₂ to HfO₂, which should shift nothing, yet its vacuum step lies 0.26 ± 0.05 V from that of the stack with no layer, for an unknown cause. So the zero of these shifts is unsure by about that much, and those from the blank were mostly more negative than the measured ones.", "threshold_shift_of_all_cells_V": {"mean": -0.584, "standard_error": 0.072, "cells": 128, "mean_from_the_stack_with_no_layer": -0.319}, "r2SCAN": {"vacuum_step_hafnia_less_silica_eV": -1.385, "slab_gap_eV": 4.004, "highest_filled_state_shares": {"O": 0.94, "Si": 0.02, "Hf": 0.01, "Nd": 0.02, "Dy": 0.0}, "lowest_empty_state_shares": {"O": 0.56, "Si": 0.04, "Hf": 0.15, "Nd": 0.22, "Dy": 0.03}, "threshold_shift_V": -0.476, "largest_force_left_eV_per_angstrom": 0.116, "dopants": {"Dy": {"effective_coordination_number": 5.74, "oxygen_bond_angstrom": 2.29, "share_of_its_oxygens_on_Si": 0.82, "share_of_its_oxygens_on_Hf": 0.36}, "Nd": {"effective_coordination_number": 5.21, "oxygen_bond_angstrom": 2.368, "share_of_its_oxygens_on_Si": 0.44, "share_of_its_oxygens_on_Hf": 0.56}}, "Si_O_Si_bridges": 39, "oxygens_on_one_Si": 18, "O_O_bonds": 0}, "structure_from_the_learned_potentials": {"cell_angstrom": [10.5, 10.5, 29.0], "elements": "O O O O Si O Si O O O O O Si O O Si Si Si O Si Si O O O Si O Si O O Si O O O Si O O O O O Si Si O O Si O O O O O Si Si O O O O O O Si Si O Si O O O Si Si O O Si O O Si O Hf Hf O O O O O O O O O O O O Hf O O Hf Hf O O O Hf Hf O O Hf O Hf Hf O Hf Hf Hf Hf O O Hf O Hf O O O O O O O O O O Hf O O O O Hf Hf Hf Hf O O O O Hf O Hf O O Hf O O O Nd O Nd Nd O O Nd O O Dy Nd O Nd O Dy O O O O", "tags": "01001111001000010100011011110001001000001110110010001011111100011010110121211222221112211222122211121112112111222212111121112122211212222221211111111111111111111111", "positions_angstrom": [[7.958, 3.794, 7.471], [6.227, 8.792, 9.933], [5.118, 6.359, 5.171], [9.864, 5.05, 5.92], [3.042, 9.288, 9.509], [0.65, 3.23, 9.512], [4.557, 3.248, 10.133], [6.78, 0.091, 11.854], [9.252, 0.925, 7.622], [0.346, 1.408, 5.489], [4.086, 3.934, 11.54], [6.62, 9.999, 7.484], [1.799, 3.466, 8.433], [5.679, 4.941, 7.259], [5.818, 0.955, 5.312], [1.06, 8.662, 13.515], [1.825, 1.175, 6.166], [6.324, 9.079, 11.551], [1.164, 7.209, 6.377], [4.845, 2.131, 5.862], [5.746, 4.946, 5.627], [6.0, 3.822, 9.506], [7.45, 2.575, 11.685], [1.703, 10.051, 6.172], [0.965, 0.325, 11.17], [5.004, 8.845, 12.419], [7.464, 6.53, 11.371], [2.105, 2.27, 15.09], [5.318, 7.782, 7.5], [0.31, 5.913, 6.951], [3.46, 8.271, 5.826], [5.176, 1.75, 10.526], [8.858, 8.914, 8.651], [5.643, 9.071, 8.434], [3.344, 8.002, 10.418], [2.117, 8.838, 8.251], [7.311, 4.863, 5.162], [4.976, 3.59, 5.11], [1.847, 2.175, 7.455], [2.095, 8.552, 6.652], [9.221, 7.385, 9.24], [0.552, 9.343, 14.86], [7.701, 0.928, 9.604], [9.296, 1.217, 5.992], [6.079, 5.836, 11.757], [3.31, 3.485, 9.108], [4.357, 10.012, 8.751], [9.771, 6.56, 7.977], [7.869, 6.634, 9.785], [6.4, 3.652, 7.943], [5.002, 7.804, 5.9], [8.697, 2.614, 5.416], [10.263, 7.165, 10.512], [8.28, 0.032, 5.443], [10.128, 0.379, 10.138], [4.461, 3.832, 16.423], [0.69, 4.936, 12.016], [8.981, 0.069, 8.977], [6.743, 1.363, 10.861], [0.118, 7.313, 13.158], [6.719, 10.214, 5.847], [3.318, 1.574, 5.589], [5.481, 2.404, 7.372], [0.993, 1.794, 11.921], [6.107, 3.897, 16.276], [8.514, 4.124, 5.974], [2.277, 0.022, 10.277], [6.064, 8.851, 5.223], [3.566, 1.53, 15.01], [8.737, 5.682, 12.053], [1.253, 4.799, 7.684], [10.31, 6.31, 11.94], [6.266, 2.433, 22.066], [4.402, 7.866, 18.369], [7.731, 2.43, 23.459], [0.311, 7.735, 20.267], [3.833, 5.908, 17.791], [1.013, 5.933, 22.069], [1.014, 9.438, 22.066], [1.016, 2.436, 22.076], [8.989, 9.446, 21.868], [3.777, 7.687, 23.825], [0.668, 9.296, 18.222], [6.432, 4.53, 17.725], [8.195, 4.015, 19.483], [6.584, 4.178, 23.888], [3.74, 9.447, 21.869], [1.77, 2.591, 19.942], [6.236, 2.087, 18.214], [3.776, 4.185, 23.836], [5.153, 7.681, 22.359], [7.736, 5.93, 23.458], [5.083, 7.078, 14.216], [1.339, 7.686, 23.878], [8.992, 2.434, 21.876], [5.147, 0.683, 22.358], [4.414, 4.072, 18.569], [4.326, 2.432, 13.869], [6.031, 9.65, 18.208], [10.398, 0.686, 22.361], [8.782, 8.86, 16.893], [1.57, 5.96, 19.894], [7.01, 9.472, 19.976], [6.589, 7.681, 23.884], [9.792, 7.766, 18.295], [1.737, 9.312, 19.888], [7.736, 9.435, 23.455], [7.139, 2.399, 19.998], [1.15, 0.69, 20.353], [5.547, 0.655, 20.318], [2.486, 5.933, 23.455], [6.263, 9.432, 22.069], [2.484, 2.434, 23.463], [9.023, 4.185, 23.832], [3.548, 2.249, 18.953], [1.332, 0.683, 23.887], [9.425, 1.706, 16.58], [8.18, 7.817, 19.549], [6.166, 7.054, 17.627], [3.348, 9.737, 18.674], [9.023, 0.682, 23.833], [5.6, 7.739, 20.132], [0.601, 6.11, 18.187], [7.17, 5.986, 19.045], [6.58, 0.683, 23.884], [4.321, 1.09, 16.397], [3.774, 0.686, 23.832], [1.335, 4.187, 23.89], [10.401, 7.686, 22.356], [4.66, 0.726, 18.361], [4.464, 9.006, 14.552], [10.4, 4.183, 22.364], [2.838, 7.517, 19.707], [8.99, 5.936, 21.872], [9.028, 7.687, 23.825], [3.743, 5.931, 21.872], [2.485, 9.438, 23.453], [3.741, 2.438, 21.877], [5.148, 4.18, 22.363], [8.602, 6.123, 17.611], [6.264, 5.929, 22.073], [4.175, 5.948, 15.631], [8.087, 0.652, 19.627], [2.845, 4.439, 19.783], [6.876, 2.756, 15.477], [0.808, 0.493, 16.452], [0.765, 9.645, 12.232], [7.497, 0.6, 16.571], [9.746, 3.145, 11.039], [6.32, 9.469, 15.173], [1.003, 2.456, 18.17], [6.023, 3.784, 13.16], [2.598, 8.103, 13.524], [3.901, 8.002, 16.282], [2.385, 3.424, 13.103], [9.82, 3.887, 17.846], [0.374, 4.149, 20.252], [7.408, 7.47, 15.704], [5.639, 4.153, 20.176], [3.916, 6.879, 12.202], [3.204, 5.218, 14.056], [3.26, 0.075, 14.366], [7.508, 8.036, 12.02], [6.178, 5.195, 15.244]]}, "structure_after_r2SCAN": {"cell_angstrom": [10.5, 10.5, 29.0], "elements": "O O O O Si O Si O O O O O Si O O Si Si Si O Si Si O O O Si O Si O O Si O O O Si O O O O O Si Si O O Si O O O O O Si Si O O O O O O Si Si O Si O O O Si Si O O Si O O Si O Hf Hf O O O O O O O O O O O O Hf O O Hf Hf O O O Hf Hf O O Hf O Hf Hf O Hf Hf Hf Hf O O Hf O Hf O O O O O O O O O O Hf O O O O Hf Hf Hf Hf O O O O Hf O Hf O O Hf O O O Nd O Nd Nd O O Nd O O Dy Nd O Nd O Dy O O O O", "tags": "01001111001000010100011011110001001000001110110010001011111100011010110121211222221112211222122211121112112111222212111121112122211212222221211111111111111111111111", "positions_angstrom": [[7.958, 3.794, 7.471], [6.278, 8.78, 9.896], [5.118, 6.359, 5.171], [9.864, 5.05, 5.92], [3.037, 9.291, 9.496], [0.719, 3.239, 9.557], [4.542, 3.278, 10.056], [6.782, 0.076, 11.819], [9.252, 0.925, 7.622], [0.346, 1.408, 5.489], [4.011, 4.048, 11.388], [6.62, 9.999, 7.484], [1.799, 3.466, 8.433], [5.679, 4.941, 7.259], [5.818, 0.955, 5.312], [1.012, 8.611, 13.364], [1.825, 1.175, 6.166], [6.298, 9.072, 11.507], [1.164, 7.209, 6.377], [4.845, 2.131, 5.862], [5.746, 4.946, 5.627], [6.011, 3.836, 9.498], [7.52, 2.537, 11.597], [1.703, 10.051, 6.172], [0.911, 0.284, 11.128], [4.911, 8.834, 12.221], [7.42, 6.51, 11.319], [1.966, 2.16, 14.746], [5.318, 7.782, 7.5], [0.31, 5.913, 6.951], [3.46, 8.271, 5.826], [5.179, 1.816, 10.572], [8.858, 8.914, 8.651], [5.643, 9.071, 8.434], [3.343, 7.955, 10.304], [2.117, 8.838, 8.251], [7.311, 4.863, 5.162], [4.976, 3.59, 5.11], [1.847, 2.175, 7.455], [2.095, 8.552, 6.652], [9.211, 7.385, 9.228], [0.613, 9.369, 14.693], [7.632, 0.887, 9.533], [9.296, 1.217, 5.992], [6.037, 5.808, 11.654], [3.35, 3.489, 8.99], [4.357, 10.012, 8.751], [9.771, 6.56, 7.977], [7.847, 6.643, 9.751], [6.4, 3.652, 7.943], [5.002, 7.804, 5.9], [8.697, 2.614, 5.416], [10.234, 7.126, 10.504], [8.28, 0.032, 5.443], [10.078, 0.424, 10.102], [4.267, 3.784, 16.007], [0.575, 4.877, 11.99], [8.949, 0.064, 8.955], [6.746, 1.34, 10.818], [0.025, 7.255, 13.149], [6.719, 10.214, 5.847], [3.318, 1.574, 5.589], [5.481, 2.404, 7.372], [0.904, 1.725, 11.916], [5.916, 3.803, 15.852], [8.514, 4.124, 5.974], [2.25, 0.008, 10.263], [6.064, 8.851, 5.223], [3.402, 1.419, 14.511], [8.66, 5.658, 12.035], [1.253, 4.799, 7.684], [10.23, 6.268, 11.92], [6.034, 2.402, 21.516], [4.166, 7.882, 17.931], [7.498, 2.4, 22.908], [0.065, 7.693, 19.701], [3.612, 5.885, 17.44], [0.78, 5.903, 21.519], [0.781, 9.407, 21.515], [0.783, 2.406, 21.525], [8.756, 9.416, 21.318], [3.545, 7.656, 23.274], [0.435, 9.34, 17.715], [6.208, 4.515, 17.271], [7.955, 4.02, 18.967], [6.351, 4.148, 23.338], [3.508, 9.417, 21.319], [1.526, 2.572, 19.418], [5.984, 2.074, 17.667], [3.543, 4.154, 23.285], [4.921, 7.651, 21.809], [7.503, 5.9, 22.907], [5.039, 7.156, 14.019], [1.106, 7.655, 23.327], [8.759, 2.404, 21.326], [4.915, 0.653, 21.808], [4.173, 4.017, 18.114], [4.188, 2.466, 13.543], [5.802, 9.6, 17.721], [10.165, 0.656, 21.81], [8.572, 8.9, 16.349], [1.349, 5.937, 19.33], [6.832, 9.461, 19.454], [6.356, 7.651, 23.334], [9.603, 7.783, 17.68], [1.475, 9.298, 19.379], [7.503, 9.404, 22.904], [6.914, 2.403, 19.464], [0.844, 0.675, 19.816], [5.357, 0.64, 19.786], [2.253, 5.903, 22.904], [6.03, 9.402, 21.519], [2.252, 2.404, 22.913], [8.79, 4.155, 23.281], [3.29, 2.181, 18.413], [1.099, 0.653, 23.337], [9.164, 1.835, 16.14], [7.991, 7.846, 18.93], [5.884, 7.018, 16.994], [3.122, 9.742, 18.25], [8.79, 0.652, 23.283], [5.46, 7.659, 19.59], [0.402, 6.08, 17.61], [6.953, 6.043, 18.437], [6.348, 0.653, 23.333], [4.14, 0.792, 15.841], [3.541, 0.656, 23.281], [1.102, 4.157, 23.339], [10.168, 7.656, 21.806], [4.447, 0.684, 17.867], [4.286, 9.089, 14.283], [10.167, 4.152, 21.813], [2.598, 7.518, 19.243], [8.758, 5.906, 21.322], [8.795, 7.657, 23.275], [3.51, 5.901, 21.322], [2.252, 9.408, 22.903], [3.508, 2.408, 21.327], [4.915, 4.149, 21.813], [8.383, 6.128, 17.009], [6.032, 5.899, 21.522], [4.101, 5.987, 15.351], [7.86, 0.633, 19.005], [2.602, 4.38, 19.323], [6.647, 2.647, 15.034], [0.543, 0.653, 16.104], [0.604, 9.526, 12.063], [7.297, 0.546, 16.168], [9.77, 3.072, 11.078], [6.194, 9.506, 14.769], [0.806, 2.506, 17.641], [5.95, 3.709, 12.87], [2.529, 8.038, 13.277], [3.621, 8.034, 15.941], [2.306, 3.496, 12.888], [9.588, 3.93, 17.388], [0.119, 4.14, 19.693], [7.21, 7.476, 15.127], [5.394, 4.032, 19.691], [3.895, 6.796, 12.022], [3.111, 5.294, 13.79], [3.164, 0.1, 13.621], [7.441, 7.995, 12.041], [6.057, 5.091, 14.805]]}, "notes_on_the_results": {"known_limit": "Where our DFT code holds a lanthanide's 4f shell in the core, it uses pslibrary's PAW files with an added f projector. That projector was set by agreement with VASP, so a repeat in VASP isn't wholly independent. "}, "run_times": ["melt and quench of 2 cells with the learned potential PET-MAD, 64 runs (164 atoms): 2,217 to 6,336 s each on 4 vCPUs (AMD EPYC, Intel Xeon).", "r²SCAN relaxation in our DFT code, 128 runs (164 atoms): 153 to 1,060 s each on 16 vCPUs (AMD EPYC, Intel Xeon).", "HSE06 single point in our DFT code, 4 runs (164 atoms): 430 to 1,171 s each on 16 vCPUs (AMD EPYC, Intel Xeon)."]}